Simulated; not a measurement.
{"formula": "MgAuZn2", "space_group": "I-4m2", "property": "Mössbauer parameters", "of": {"nucleus": "197Au"}, "method": {"name": "r²SCAN", "program": "dft", "known_error": "Those of linear gold(I) were 11 to 38% too small, and those of square-planar gold(III) up to 1.9 mm/s off, most of all where the measured one is near zero."}, "notes": ["Spin–orbit coupling is left out, which can move the gradients at and beside Au. In our tests it moved some heavy elements' by next to nothing, and Bi's in Bi₂Se₃ by over half.", "The line was fitted to shifts from −1.47 to +2.45 mm/s, so one outside that range may be further off."], "structure": {"cell": {"a": 4.091, "c": 7.595}, "sites": [["Mg", "2a", 0, 0, 0], ["Au", "2c", 0, 0.5, 0.25], ["Zn", "2b", 0, 0, 0.5], ["Zn", "2d", 0, 0.5, 0.75]], "relaxed_in": "r²SCAN", "starting_structure": "a calculated one from the Alexandria database"}, "values": {"sites": {"Au": {"isomer_shift_mm_per_s": null, "quadrupole_splitting_mm_per_s": -0.5, "Vzz_1e21_V_per_m2": -4.73, "asymmetry": 0, "Vzz_axis": "along c"}}}, "ground_state": {"method": "r²SCAN", "program": "dft", "energy_above_hull_meV_per_atom": 60, "magnetic_order": "none"}, "notes_on_the_results": {"notes": ["The parameters are for atoms at rest. Velocities are for the γ ray of 77.3 keV. The splitting has the sign of eQVzz, for the ground level's tabulated quadrupole moment Q of +547 mb (Stone, IAEA, INDC(NDS)-0833, 2021).", "At Au the isomer shift comes out as +3.80 mm/s.", "By Löwdin's projections in the DFT code, Au's d orbitals hold 9.78 electrons, and dxy + dx²−y² − (dxz + dyz)/2 − dz² is 0.00, with z along the axis of Vzz. These counts move charge from anions to cations, so they compare only between sites with like neighbours, and to about 0.03 electron. A positive imbalance makes Vzz more positive, but uneven p orbitals, which aren't counted, often outweigh it.", "The isomer shift is against a source in Pt, from the density at the nucleus by a straight line that is fitted to the measured shifts of 12 sites. It misses those by nearly a fifth of their range, so the shift isn't given as a value."]}, "run_times": {"this_property": ["r²SCAN single point with electric field gradients (4 atoms, 16,000 k-points): 2.5 min on 4 vCPUs (Intel Xeon).", "r²SCAN single point with electric field gradients on a coarser k-mesh as a check (4 atoms, 6,400 k-points): 56 s on 4 vCPUs (Intel Xeon).", "r²SCAN single point (4 atoms, 3,456 k-points): 44 s on 4 vCPUs (Intel Xeon).", "Together these used 17 vCPU-minutes."]}}